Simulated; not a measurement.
{"formula": "LaYRu2Ga2", "space_group": "P-3m1", "property": "vacancy", "of": {"defect": "Ga vacancy", "charge": 0}, "method": {"name": "r²SCAN supercell, relaxed in a fixed cell", "program": "dft", "known_error": "In 25 pure metals the vacancy's energy was 0.3 eV from the measured one on average and up to 1.1 eV off; no alloy or metallic compound was checked, and of magnetic compounds only two oxides, whose O vacancies were 0.3 and 0.9 eV too high."}, "caution": "Some of these results are doubtful; see the notes after them.", "structure": {"cell": {"a": 4.289, "c": 7.882}, "sites": [["La", "1a", 0, 0, 0], ["Y", "1b", 0, 0, 0.5], ["Ru", "2d", "1/3", "2/3", 0.2645], ["Ga", "2d", "1/3", "2/3", 0.7263]], "relaxed_in": "r²SCAN", "starting_structure": "a calculated one from the Alexandria database"}, "values": {"formation_energy_with_its_atom_put_in_its_element_eV": null, "element_as": null, "change_of_net_moment_muB": null}, "ground_state": {"method": "r²SCAN", "program": "dft", "energy_above_hull_meV_per_atom": 116, "magnetic_order": "none"}, "notes_on_the_results": {"notes": ["Another defect let the crystal relax to a form that is 5 meV per atom lower, so the crystal may be unstable, though in a metal so small a gain may come from the sampling of k-points.", "Its energy isn't settled. Of the 27 atoms over 5.3 Å away, it moves 1 by more than the 0.5 Å that is allowed. The largest such move is Ru's 1.00 Å, so the supercell may be too small for it, or the crystal unstable. In a supercell of 54 atoms that repeats every 10.8 Å, the calculation gave 1.38 eV for the vacancy, against α-Ga (space group Cmce). The vacancy is set against the supercell relaxed without it, which lies 0.15 eV under the undistorted crystal. A lone vacancy's energy in this crystal may be very different, so nothing here counts as a value. A learned potential (PET-OMat) gave DFT its first guess."]}, "run_times": {"this_property": ["The learned potential PET-OMat, relaxations of a supercell with a vacancy (53 atoms, 1 defect position): 39 s on 16 vCPUs (Intel Xeon).", "r²SCAN relaxation in a fixed cell, 3 runs (3×3×3 k-mesh): from 74 s (54 atoms, 6 steps) to 2.7 min (53 atoms, 11 steps) on 16 vCPUs (Intel Xeon), summing to 6.3 min.", "r²SCAN single point, 8 runs: from 46 s (53 atoms, 3×3×3 k-mesh) to 4.2 min (54 atoms, 175 k-points) on 16 vCPUs (Intel Xeon), summing to 17 min.", "r²SCAN single point (6 atoms, 243 k-points): 9 s on 4 vCPUs (Intel Xeon).", "Together these used 6.3 vCPU-hours.", "Its runs, timed or not, include those on the perfect crystal, but not any shared ones behind its element's energy."]}}